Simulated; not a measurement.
{"material": "amorphous Ge₂₁Se₄₀Te₃₉", "family": "selector and phase-change alloys", "design": {"base": "Se", "second": "Te", "second_percent": 39, "third": "Ge", "third_percent": 21, "fourth": null, "fourth_percent": 0}, "nominal_atomic_percent": {"Ge": 21.0, "Se": 40.0, "Te": 39.0}, "method": "One cell of this glass, which learned potentials quenched from the melt and DFT then relaxed. One cell's values scatter about the glass's. The melts were cooled under a load, which was chosen to bring six trial glasses near their measured densities. So fast a quench leaves more disorder than a real glass has, and the composition may really crystallise or unmix. VASP then calculated the cells in r²SCAN+rVV10 at one k-point, without spin. A cell counts as relaxed if no force is over 0.15 eV/Å. A learned potential proposes how the ions follow a strain or a field, and directions in which it slides are pinned. That can leave one cell's modulus a fifth too high. The moduli are Voigt's averages, an upper bound. Neighbours are counted within 0.4 Å of the sum of their covalent radii but not across four-membered rings, and their means are over the atoms. The mean bond length averages each kind of bond's median. The formation energy is from the elements' crystals and molecules, whose runs had their own cutoff and k-meshes, with no correction. The electrons' responses are plain r²SCAN's. The spectrum is of independent electrons on a finer mesh, with the empty bands raised by HSE06's shift. Tauc's line is fitted where α is 100,000 to 400,000 per cm. The index is at 1550 nm, from that spectrum alone. The index leaves out the defects' absorption, below the Tauc gap or under 0.25 eV in r²SCAN. A nearly gapless cell's index can be a fifth from the others'.", "check_against_measurements": {"summary": "Against measurements on chalcogenide films and glasses, this method's mean error, and its root-mean-square error in a change, were: density 3% low and 4% (32 cases, and 1 with no value); Young's modulus 14% low and 20% (32 cases); index 7% high and 11% (18 cases); dielectric constant κ 4% high and 24% (8 cases, and 2 with no value); Tauc gap 22% low and 29% (27 cases). Over amorphous materials of all sorts, they were 1% high and 2% for 50 bond lengths, and 1% high and 13% for 53 coordination numbers. Between like materials the Tauc gap did no better than predicting no change. There were too few cases to judge dielectric constant κ. No formation energy or thermal conductivity was compared.", "properties": {"density": {"bar": "met", "least_change_taken_as_resolved": "10%"}, "Young's modulus": {"bar": "missed, with an error in a change of 20%, against a bar of 13% and 44% for predicting no change", "least_change_taken_as_resolved": "22%"}, "refractive index": {"bar": "missed, with an error in a change of 11%, against a bar of 3.5% and 22% for predicting no change", "least_change_taken_as_resolved": "13%"}, "mean bond length": {"bar": "missed, with an error in a change of 2.7% among films, against a bar of 2% and 22% for predicting no change", "least_change_taken_as_resolved": "4%"}, "mean coordination number": {"bar": "missed, with an error in a change of 13% (15% among films), against a bar of 10% and 69% for predicting no change", "least_change_taken_as_resolved": "17%"}}, "failed": {"Tauc gap, between like materials": "an error in a change of 29%, against a bar of 9% and 24% for predicting no change"}}, "atoms_in_the_cell": {"Ge": 21, "Se": 40, "Te": 39}, "density_g_per_cm3": 4.962, "youngs_modulus_gpa": 19.596, "mean_coordination": 2.48, "mean_bond_length_angstrom": 2.53, "formation_energy_ev_per_atom": -0.064, "refractive_index": 3.29, "tauc_gap_ev": 0.919, "bulk_modulus_gpa": 14.791, "shear_modulus_gpa": 7.66, "hse06_gap_between_levels_at_gamma_ev": 1.09, "failures": ["It gave no response to a field. The electrons didn't reach self-consistency."], "structure_from_the_learned_potential": {"cubic_cell_side_angstrom": 14.82, "positions_angstrom": {"Ge": [[8.677, 9.513, 2.921], [9.73, 7.811, 14.708], [1.717, 8.334, 14.436], [8.101, 1.432, 0.665], [8.364, 1.245, 8.995], [11.256, 0.785, 4.88], [13.191, 13.074, 6.51], [1.505, 11.596, 6.891], [12.02, 4.158, 6.148], [13.142, 8.122, 14.545], [11.159, 12.234, 3.536], [12.185, 10.375, 0.334], [14.464, 6.924, 6.985], [10.88, 11.314, 12.225], [1.689, 8.406, 5.427], [4.278, 4.947, 12.095], [9.93, 4.553, 8.368], [8.594, 14.492, 12.13], [2.009, 11.734, 0.807], [8.609, 7.589, 9.803], [5.278, 5.459, 9.151]], "Se": [[6.259, 14.486, 11.921], [10.552, 6.011, 6.571], [11.794, 14.434, 2.874], [8.547, 9.115, 5.248], [2.41, 11.606, 13.295], [9.71, 14.392, 7.917], [4.327, 4.349, 7.279], [13.626, 12.729, 8.815], [2.533, 3.386, 12.828], [11.732, 3.015, 8.241], [9.461, 1.636, 11.083], [2.958, 10.422, 5.386], [9.018, 11.874, 2.644], [7.729, 0.392, 2.795], [3.616, 6.545, 10.458], [0.232, 12.578, 5.151], [11.308, 11.773, 5.881], [9.837, 10.285, 14.29], [14.131, 8.684, 5.388], [12.733, 10.71, 2.614], [10.328, 7.895, 2.182], [6.041, 2.051, 14.466], [6.148, 4.056, 10.915], [2.321, 6.862, 3.815], [7.963, 3.299, 7.843], [9.332, 14.457, 14.385], [11.51, 6.767, 13.555], [1.096, 9.636, 1.528], [1.845, 7.556, 7.653], [14.011, 7.077, 1.722], [9.134, 0.012, 5.698], [14.761, 8.399, 12.844], [9.25, 12.477, 10.979], [11.054, 3.058, 4.246], [0.181, 13.156, 1.406], [11.768, 9.608, 10.817], [9.782, 5.604, 10.482], [2.769, 13.397, 7.843], [13.031, 0.613, 6.427], [6.861, 9.137, 1.481]], "Te": [[10.185, 9.464, 8.837], [5.269, 6.107, 4.396], [13.052, 4.715, 1.743], [13.099, 0.922, 11.545], [13.071, 6.664, 9.163], [7.88, 6.423, 13.459], [3.316, 12.459, 10.118], [14.06, 3.906, 14.11], [12.784, 12.42, 13.637], [3.879, 2.67, 3.503], [3.157, 2.606, 8.905], [6.017, 0.102, 9.327], [0.609, 14.406, 12.266], [14.399, 4.81, 5.422], [6.883, 7.126, 7.924], [6.569, 11.786, 7.557], [0.084, 5.206, 10.596], [6.132, 10.084, 5.447], [12.108, 1.896, 13.921], [6.491, 2.045, 4.444], [0.843, 0.756, 0.845], [5.148, 10.412, 9.466], [0.506, 1.877, 3.318], [4.595, 0.207, 0.69], [5.568, 14.785, 6.001], [0.471, 3.047, 8.883], [4.769, 6.212, 14.376], [7.118, 4.571, 1.962], [2.079, 5.855, 0.276], [3.851, 9.406, 13.455], [2.602, 0.564, 4.745], [0.021, 10.462, 8.708], [2.914, 1.049, 11.672], [4.614, 8.28, 2.711], [4.181, 12.064, 2.251], [8.012, 5.691, 4.307], [5.885, 12.598, 0.184], [9.459, 3.629, 0.677], [7.322, 8.585, 11.867]]}}, "structure_relaxed_by_dft": {"cubic_cell_side_angstrom": 14.787, "positions_angstrom": {"Ge": [[8.644, 9.49, 2.924], [9.734, 7.813, 14.654], [1.732, 8.343, 14.446], [8.108, 1.411, 0.625], [8.323, 1.281, 8.984], [11.239, 0.772, 4.904], [13.114, 12.993, 6.522], [1.482, 11.612, 6.914], [12.017, 4.13, 6.153], [13.139, 8.111, 14.56], [11.074, 12.216, 3.533], [12.16, 10.353, 0.364], [14.393, 6.951, 7.034], [10.898, 11.253, 12.169], [1.667, 8.453, 5.484], [4.257, 4.934, 12.061], [9.859, 4.561, 8.33], [8.581, 14.439, 12.088], [1.991, 11.746, 0.804], [8.566, 7.593, 9.725], [5.214, 5.438, 9.088]], "Se": [[6.268, 14.255, 11.818], [10.547, 5.992, 6.53], [11.776, 14.397, 2.889], [8.607, 9.127, 5.273], [2.397, 11.554, 13.255], [9.688, 14.383, 7.942], [4.234, 4.363, 7.202], [13.537, 12.632, 8.833], [2.552, 3.355, 12.84], [11.623, 2.975, 8.236], [9.374, 1.675, 11.09], [2.965, 10.447, 5.431], [8.923, 11.864, 2.634], [7.7, 0.402, 2.766], [3.619, 6.572, 10.455], [0.164, 12.468, 5.139], [11.204, 11.737, 5.875], [9.819, 10.275, 14.274], [14.07, 8.701, 5.403], [12.647, 10.668, 2.664], [10.324, 7.902, 2.165], [6.086, 2.045, 14.331], [6.112, 4.041, 10.849], [2.268, 6.924, 3.839], [7.895, 3.307, 7.787], [9.304, 14.368, 14.348], [11.511, 6.745, 13.55], [1.033, 9.658, 1.544], [1.818, 7.594, 7.718], [14.066, 7.017, 1.722], [9.118, 0.011, 5.716], [14.744, 8.386, 12.84], [9.364, 12.477, 10.889], [11.11, 3.038, 4.217], [0.105, 13.132, 1.364], [11.713, 9.462, 10.812], [9.695, 5.612, 10.465], [2.65, 13.469, 7.867], [13.01, 0.584, 6.457], [6.813, 9.014, 1.552]], "Te": [[10.212, 9.42, 8.767], [5.215, 6.035, 4.311], [13.105, 4.672, 1.727], [13.144, 0.882, 11.422], [13.005, 6.569, 9.188], [7.857, 6.477, 13.418], [3.32, 12.45, 10.097], [14.043, 3.957, 13.978], [12.764, 12.379, 13.615], [3.647, 2.625, 3.451], [3.17, 2.569, 8.791], [5.978, 0.12, 9.245], [0.721, 14.425, 12.288], [14.393, 4.826, 5.472], [6.851, 7.068, 7.843], [6.648, 11.768, 7.595], [0.125, 5.099, 10.506], [6.211, 10.099, 5.459], [12.156, 1.879, 13.763], [6.493, 2.191, 4.291], [0.723, 0.762, 0.798], [5.129, 10.396, 9.449], [0.632, 1.817, 3.348], [4.59, 0.332, 0.719], [5.619, 0.126, 5.958], [0.466, 2.876, 8.868], [4.739, 6.224, 14.318], [7.154, 4.497, 1.939], [2.087, 5.876, 0.371], [3.865, 9.358, 13.417], [2.805, 0.419, 4.846], [0.044, 10.396, 8.715], [2.991, 1.067, 11.635], [4.503, 8.292, 2.783], [4.142, 12.079, 2.277], [7.962, 5.699, 4.292], [5.838, 12.624, 0.247], [9.506, 3.587, 0.644], [7.331, 8.624, 11.792]]}}, "run_times": ["melt and quench on a learned NEP in LAMMPS, and an anneal on PET-MAD-S 1.6, 6 runs (100 atoms): 1,373 to 1,535 s each on 4 vCPUs (AMD EPYC).", "r²SCAN+rVV10 relaxation in VASP, 6 runs (100 atoms): 944 to 3,338 s each on 16 vCPUs (AMD EPYC).", "r²SCAN response to a field in VASP (100 atoms): 6,424 s on 16 vCPUs (AMD EPYC).", "r²SCAN+rVV10 force constants in VASP (100 atoms): 749 s on 16 vCPUs (AMD EPYC).", "r²SCAN+rVV10 elastic constants in VASP, 6 runs (100 atoms): 882 to 2,083 s each on 16 vCPUs (AMD EPYC, Intel Xeon).", "HSE06 levels in VASP, 4 runs (100 atoms): 167 to 243 s each on 16 vCPUs (AMD EPYC, Intel Xeon).", "r²SCAN optical spectrum in VASP, 4 runs (100 atoms): 486 to 995 s each on 16 vCPUs (AMD EPYC, Intel Xeon).", "r²SCAN response to a field in VASP, with no result, 3 runs: 77 to 13,904 s each on 16 vCPUs (AMD EPYC, Intel Xeon)."]}